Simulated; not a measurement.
{"series": "W(CO)6*, on the clean faces of conductors", "what_changes": "the face", "about": "These values are gathered from the members' own records, and the series may have further members that aren't given here. A pair of members is compared in the methods that have both. The methods disagree on it if two put it in opposite orders, each by more than any stated margin, and it's otherwise too close to tell if one is within that margin. Signs are counted likewise. A percentage is null where the mean size is within the margin. Agreement between methods doesn't show that they're right.", "quantities": [{"quantity": "the energy of W(CO)6(g) → W(CO)6*, in eV", "methods_and_checks": ["Plane-wave PAW DFT. rev-vdW-DF2 made the structures and vibrations, from starts that learned potentials proposed, and r²SCAN+rVV10, optB88-vdW and RPBE are single points on those structures. optB88-vdW is close kin to rev-vdW-DF2, so their agreement shows little, and RPBE has no dispersion, so it binds large fragments too weakly. A star marks what is adsorbed. Each fragment is alone in its cell on a clean face, where a film that grows is crowded and rough. Energies are electronic, with no zero-point energy unless they say so. Against 9 binding energies of H, O and small molecules on Ru, Rh and Ir, derived from measurements, the mean absolute error was 0.33 eV (29% of the mean size) in rev-vdW-DF2, 0.49 (43%) in r²SCAN+rVV10, 0.33 (29%) in optB88-vdW and 0.29 (25%) in RPBE. In rev-vdW-DF2, all of them were too strong. RPBE's error is mostly that of NH₃ and two alkanes, which it binds too weakly or not at all. In rev-vdW-DF2, 7 differences between them of over 0.2 eV (0.61 on average) were 25% off, and 100% had the right sign. So rev-vdW-DF2 missed our pass mark (0.2 eV and 25%, with differences under 50% off and 85% right in sign). Trends between faces are barely tested. No measured case had a halogen, a precursor or a large ligand, or was on Mo or a compound. In all 26 whole reactions that were checked against tabulated enthalpies (of metal halides, carbonyls and RuO₄), all four methods put the way from the gaseous precursor to the film too far uphill, by a mean 1.6 to 1.9 eV a molecule (47% to 57% of the mean size). Their spread doesn't show this error, and how it's shared among the steps is unknown."], "members": [{"member": "W(110)", "rev-vdW-DF2": -0.38, "r²SCAN+rVV10": -0.55, "optB88-vdW": -0.5, "RPBE": 0.35}, {"member": "tetragonal WSi₂(112)", "rev-vdW-DF2": -0.75, "r²SCAN+rVV10": -0.94, "optB88-vdW": -0.85, "RPBE": 0.83}], "agreement": {"margin": 0.05, "all methods but RPBE": {"on_each_member's_sign": {"agree": 2, "disagree": 0}, "on_each_pair's_order": {"agree": 1, "disagree": 0}}, "all methods": {"on_each_member's_sign": {"agree": 0, "disagree": 2}, "on_each_pair's_order": {"agree": 0, "disagree": 1}}, "r²SCAN+rVV10 against rev-vdW-DF2": {"on_each_member's_sign": {"agree": 2, "disagree": 0}, "on_each_pair's_order": {"agree": 1, "disagree": 0}, "mean_difference": -0.18, "mean_absolute_difference_as_percent_of_the_mean_size": 31.9, "mean_absolute_difference_in_changes_between_members_as_percent_of_their_mean_size": 5.4}, "optB88-vdW against rev-vdW-DF2": {"on_each_member's_sign": {"agree": 2, "disagree": 0}, "on_each_pair's_order": {"agree": 1, "disagree": 0}, "mean_difference": -0.11, "mean_absolute_difference_as_percent_of_the_mean_size": 19.5, "mean_absolute_difference_in_changes_between_members_as_percent_of_their_mean_size": 5.4}, "RPBE against rev-vdW-DF2": {"on_each_member's_sign": {"agree": 0, "disagree": 2}, "on_each_pair's_order": {"agree": 0, "disagree": 1}, "mean_difference": 1.16, "mean_absolute_difference_as_percent_of_the_mean_size": 204.4, "mean_absolute_difference_in_changes_between_members_as_percent_of_their_mean_size": 229.7}}}]}